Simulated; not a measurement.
{"formula": "Sc3CrO6", "space_group": "R-3", "property": "the optical frequencies, with the atoms that move in each", "method": {"name": "lattice dynamics at Γ, starting from the crystal as relaxed in revPBE+D3", "program": "our DFT code", "run_in": "revPBE+D3", "as_run": ["Our DFT code calculated the vibrations at Γ by perturbation theory in revPBE+D3, for the relaxed crystal, in its magnetic order and averaged over that order's domains."], "in_general": "The harmonic frequencies at the zone centre of the primitive cell are calculated in the ground state's own method and magnetic order, for a metal or an insulator. They leave out the longitudinal shift, anharmonicity and the rest of the zone, so they can't show that a crystal is stable. Against 15 or more crystals' measurements, r²SCAN's and HSE06's highest frequency was typically 2 or 3% off, more if soft. Our DFT code gives the force constants, or VASP the forces on displaced atoms, from which our own scripts take them. The scripts impose the crystal's symmetry and the acoustic sum rule, and find the modes."}, "notes": ["Our DFT code calculated the vibrations at Γ by perturbation theory in revPBE+D3, for the relaxed crystal, in its magnetic order and averaged over that order's domains."], "values": {"lowest_optical_vibration_at_Γ_in_cm⁻¹": 158, "highest_vibration_at_Γ_without_the_longitudinal_shift_in_cm⁻¹": 681}, "structure": {"cell": {"a": 8.775, "c": 10.192}, "sites": [["Sc", "18f", 0.0431, 0.2674, 0.2043], ["Cr", "3a", 0, 0, 0], ["Cr", "3b", 0, 0, 0.5], ["O", "18f", 0.0235, 0.2078, 0.4002], ["O", "18f", 0.0276, 0.1872, 0.8787]], "relaxed_in": "revPBE+D3", "starting_structure": "a calculated one from the Alexandria database"}, "notes_on_the_results": {"notes": ["Optical vibrations at Γ in cm⁻¹, each with the element that has the largest share of its kinetic energy: 158 (×2, 57% Sc), 165 (51% Sc), 205 (90% Sc), 213 (×2, 42% Cr), 225 (×2, 86% Sc), 233 (66% Sc), 243 (91% Sc), 263 (×2, 53% O), 276 (64% Cr), 302 (×2, 43% O), 307 (×2, 61% O), 316 (76% O), 322 (59% Sc), 323 (×2, 42% Sc), 343 (68% O), 349 (×2, 56% O), 363 (×2, 63% O), 370 (82% O), 379 (×2, 64% Sc), 389 (93% O), 390 (×2, 60% O), 392 (77% O), 411 (×2, 86% O), 417 (66% O), 421 (×2, 61% O), 425 (80% O), 440 (97% O), 458 (58% O), 459 (×2, 77% O), 504 (×2, 93% O), 517 (75% O), 524 (×2, 89% O), 559 (×2, 99% O), 582 (96% O), 620 (×2, 91% O), 625 (×2, 97% O), 650 (96% O), 681 (98% O). In a polar crystal these are the transverse frequencies.", "Each element's frequency in cm⁻¹, if one of its atoms moved in every primitive cell, all in step, with the other atoms held, as a root mean square over sites and directions: Sc 300, Cr 330 and O 453. The root mean square of all the frequencies at Γ, with the three acoustic ones as zero, is 402 cm⁻¹."]}, "run_times": {"this_calculation": ["Our DFT code, revPBE+D3 DFPT Γ-point phonons with their ground state (40 atoms, 50 k-points, spin-polarised): 87 min on 16 vCPUs (AMD EPYC)."]}}